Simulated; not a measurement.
{"formula": "Ca4Al6O13", "space_group": "I-43m", "property": "point defect", "of": {"defect": "N on O's site", "site": ["O", "24g", 0.1397, 0.1397, 0.4101]}, "method": {"name": "HSE06 supercell at one k-point, with the atoms held where r²SCAN left them after a search in PBEsol, and corrected for its size, with a higher spin's energy counted from its closed shell's by a second code", "program": "VASP 6.6.1, with our DFT code for the band gap and the permittivities, our DFT code for the energy of a higher spin against its closed shell, and pydefect 0.10.1 for the correction", "known_error": "Only two deep acceptors' levels were checked, which were 0.06 and 0.13 eV deeper than measured. None of those checks against measurement had a state whose energy was counted from its closed shell's by a second code, as one is here."}, "notes": ["The remaining notes are on the crystal's structure and ground state.", "The gap in r²SCAN is typically 20 to 30% too narrow, by our tests."], "caution": "Some of these results are doubtful; see the notes after them.", "structure": {"cell": {"a": 8.795}, "sites": [["Ca", "8c", 0.1538, 0.1538, 0.1538], ["Al", "12d", 0.25, 0.5, 0], ["O", "2a", 0, 0, 0], ["O", "24g", 0.1397, 0.1397, 0.4101]], "relaxed_in": "r²SCAN", "starting_structure": "a calculated one from the Materials Project"}, "values": {"host_band_gap_eV": 5.56, "stable_charges": null, "transition_levels": [{"charges": "+1/0", "above_valence_band_eV": null, "below_conduction_band_eV": null}, {"charges": "0/-1", "above_valence_band_eV": 3.47, "below_conduction_band_eV": 2.09}]}, "ground_state": {"method": "r²SCAN", "program": "our DFT code", "energy_above_hull_meV_per_atom": 38, "magnetic_order": "none"}, "notes_on_the_results": {"notes": ["Charges from +1 to −1 were calculated, in a supercell of 92 atoms whose images lie 12.4 Å apart. There, at one mean-value k-point, away from Γ, VASP relaxed eight defect structures with PBEsol, and then, with r²SCAN, the best at each charge that the defect held. A relaxation stops, often at its first step in the second functional, once it is predicted to gain under 4 meV more in the first or 8 meV in the second, and that gain is counted. One that runs out of steps may have up to 50 meV left. The size correction (after Kumagai and Oba) uses a static permittivity of 6.4. Of two sites it is on the one that is lowest at a charge of −1, by 0.31 eV in PBEsol. Its other charges were started only there, and on another site its levels may differ.", "VASP then ran HSE06 on three of the defect's structures and on the perfect cell, with the atoms held. Those are the states that were stable in r²SCAN or might become so, and the hybrid hasn't tested any other charge. The valence-band top is the perfect cell's highest level, moved by r²SCAN's step from its k-point to the true top, and the gap of 5.6 eV is HSE06's by our DFT code.", "The level (0/−1) lies 3.47 eV above the valence-band top and 2.09 eV below the conduction-band bottom.", "At a charge of −1, it has 2 Al at 1.78 Å and 1 Ca at 2.23 Å, where O had 2 Al at 1.75 Å and 1 Ca at 2.26 Å. At a charge of 0, with one unpaired electron and 88% of the atoms' spin on one N, it has 2 Al at 1.84 Å and 1 Ca at 2.35 Å, where O had 2 Al at 1.75 Å and 1 Ca at 2.26 Å. At a charge of +1, with two unpaired electrons and 78% of the atoms' spin on one N, it has 2 Al at 1.91 Å and 1 Ca at 2.70 Å, where O had 2 Al at 1.75 Å and 1 Ca at 2.26 Å.", "Where a closed shell's last filled and first empty orbitals lay close in energy and were at least partly localised, our DFT code relaxed it in r²SCAN both without spin and as a triplet. For the charge of +1, where they lay 0.15 eV apart, the triplet was then relaxed in VASP too, and there it lies 0.99 eV lower than the closed shell, and so takes its place. Our DFT code then ran HSE06 on both spins, each held at its own structure in r²SCAN. The higher spin's energy is VASP's for the closed shell plus our DFT code's difference, and its atoms' spins are our DFT code's, by Hirshfeld's partition. In HSE06 the triplet at +1 is 1.25 eV lower than the closed shell, and takes its place. No state with opposed spins and no net moment was sought.", "Each charge's spin was chosen in PBEsol, unless a triplet was run as above, and at a k-point that splits degenerate levels, so a higher one may be the true one. Only the nearest neighbours are listed, so longer bonds may be left out.", "HSE06 often makes so wide a gap too narrow, by a few tenths of an eV or, in the widest, by over 2 eV, so levels may lie further from one edge or both than is given, and one just inside the true gap may be missed.", "With two or more holes, this defect may have a lower structure than the search found, since the atoms around it can then bond or move in more ways than were tried. So the values that this is likeliest to change aren't given, and the others are for the structures that were found.", "The remaining notes are on the crystal's structure and ground state.", "Learned potentials relaxed some other structures of this formula and put them higher, and DFT didn't calculate them, so one may still be lower."]}, "run_times": {"this_property": ["Our DFT code, r²SCAN single point (23 atoms, 3×3×3 k-mesh): 8 s on 4 vCPUs (AMD EPYC).", "Our DFT code, HSE06 single point with band energies (23 atoms, 3×3×3 k-mesh, bands at 1 k-point): 30 s on 16 vCPUs (AMD EPYC).", "Our DFT code, r²SCAN single point with band energies (23 atoms, 4×4×4 k-mesh, bands at 4 k-points): 10 s on 4 vCPUs (AMD EPYC).", "Our DFT code, r²SCAN DFPT Γ-point phonons, permittivity and Born charges with their ground state (23 atoms, 3×3×3 k-mesh, further k-points of its own for the field's response): 35 s on 16 vCPUs (AMD EPYC).", "pydefect, finite-size charge corrections, 12 runs: 2 to 5 s each on 4 vCPUs, summing to 33 s.", "Our DFT code, r²SCAN relaxation of a supercell's atoms, to compare its spins, 2 runs (92 atoms, 1 k-point): 58 s (2 steps) and 4.1 min (spin-polarised, 5 steps) on 4 vCPUs (Intel Xeon).", "Our DFT code, HSE06 single point of a supercell, to compare its spins, 2 runs (92 atoms, 1 k-point): 6.1 min (spin-polarised) and 21 min on 4 vCPUs (Intel Xeon).", "Its runs, timed or not, include those on the perfect crystal, and the semilocal search for the defect's structures."]}}